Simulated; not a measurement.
{"formula": "SmCuOTe", "space_group": "P4/nmm", "property": "band gap", "method": {"name": "HSE06, without phonons or spin–orbit coupling, but for the values that name the coupling", "program": "our DFT code", "known_error": "In our tests on 80 compounds of Cu or Ag, HSE06 missed the measured gap by 0.35 eV on average, and was usually too narrow."}, "notes": ["HSE06's band edges were sought on its k-mesh, at points where the ground state's bands lie at or near their edges, and where its own levels pointed to a narrower gap. So a place that symmetry doesn't fix is usually taken from those bands, and is only rough.", "Real 4f levels can lie within the gap, and absorb light below it.", "Coordinates of k are in the reciprocal axes of the conventional cell.", "The remaining notes are on the crystal's structure and ground state.", "Sm is calculated as trivalent, with its 4f electrons held in the core, so their moment and levels are left out. Its PAW file is pslibrary's, regenerated with an added f projector that was set by agreement with VASP.", "Sm's empty 4f level may really lie below the conduction band, and narrow the gap.", "The ground state's values with spin–orbit coupling are our DFT code's without it, plus the changes that VASP finds in r²SCAN, since our DFT code can't add it with our PAW files that hold 4f electrons in the core."], "caution": "The crystal's structure or ground state is in some doubt; see the notes after the results.", "structure": {"origin_choice": 2, "cell": {"a": 4.056, "c": 9.39}, "sites": [["Sm", "2c", 0.25, 0.25, 0.3803], ["Cu", "2a", 0.75, 0.25, 0], ["O", "2b", 0.75, 0.25, 0.5], ["Te", "2c", 0.25, 0.25, 0.8188]], "relaxed_in": "r²SCAN", "starting_structure": "a calculated one from the Open Quantum Materials Database"}, "values": {"band_gap_eV": 2.19, "gap_type": "indirect", "valence_top_at": "Γ", "conduction_bottom_at": "near k = (0.4, 0.4, 0)", "least_direct_gap_eV": 2.61, "least_direct_gap_at": "Γ", "band_gap_with_spin_orbit_eV": 1.96, "least_direct_gap_with_spin_orbit_eV": 2.42}, "ground_state": {"method": "r²SCAN", "program": "our DFT code", "energy_above_hull_meV_per_atom": 30, "band_gap_eV": 1.66, "band_gap_with_spin_orbit_eV": 1.43, "magnetic_order_without_4f_moments": "none"}, "notes_on_the_results": {"notes": ["The gap with spin–orbit coupling is HSE06's, less the 0.23 eV that the coupling takes from the gap in VASP's r²SCAN on this structure. That is only an estimate, and may be too wide, since VASP's band edges weren't searched for. The least direct gap with it is estimated in the same way. The coupling can't be added in our DFT code, since our PAW files with 4f electrons in the core are only scalar-relativistic.", "The remaining notes are on the crystal's structure and ground state.", "The ground state's band edges weren't searched for again with spin–orbit coupling, so its gap with that may be too wide."]}, "run_times": {"this_property": ["Our DFT code, HSE06 single point with band energies (8 atoms, 64 k-points, bands at 1 k-point): 43 s on 16 vCPUs (Intel Xeon)."]}}